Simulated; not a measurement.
{"formula": "LaBrClF", "space_group": "R3m", "property": "effective masses", "method": {"name": "r²SCAN+rVV10 without spin–orbit coupling or phonons, as the bare bands' conductivity masses, averaged over each edge's carriers at 300 K", "program": "The DFT code and BoltzTraP2 26.3.1"}, "notes": ["A carrier's mass is the harmonic mean over directions.", "The distance to the next band is the least at one k-point, among the states within 0.1 eV of the edge.", "Values are capped at 50 mₑ. A heavier mass is only rough, and the interpolation's noise can make it far too light.", "Coordinates of k are in the reciprocal axes of the conventional cell.", "The remaining notes are on the crystal's structure and ground state.", "The gap of a halide in r²SCAN+rVV10 is typically 25 to 35% too narrow, by our tests."], "caution": "Some of these results are doubtful; see the notes after them.", "structure": {"cell": {"a": 4.183, "c": 20.052}, "sites": [["La", "3a", 0, 0, 0], ["Br", "3a", 0, 0, 0.4324], ["Cl", "3a", 0, 0, 0.2462], ["F", "3a", 0, 0, 0.6664]], "relaxed_in": "r²SCAN+rVV10", "starting_structure": "a calculated one from the Alexandria database"}, "values": {"electron_mass_mₑ": "over 50", "electron_masses_by_direction_mₑ": {"in the ab plane": "over 50", "along c": 36}, "electron_density_of_states_mass_mₑ": 45, "effective_density_of_conduction_states_at_300_K_per_cm3": 7.6e+21, "conduction_bottom_at": "zone-boundary point k = (0, 0.5, 1)", "distance_to_the_next_conduction_band_eV": 0.03, "hole_mass_mₑ": 1.5, "hole_masses_by_direction_mₑ": {"in the ab plane": 3.1, "along c": 0.71}, "hole_density_of_states_mass_mₑ": 1.9, "effective_density_of_valence_states_at_300_K_per_cm3": 6.6e+19, "valence_top_at": "Γ", "distance_to_the_next_valence_band_eV": 0.07}, "ground_state": {"method": "r²SCAN+rVV10", "program": "dft", "energy_above_hull_meV_per_atom": 25, "magnetic_order": "none"}, "notes_on_the_results": {"notes": ["Electrons, whose edge lies at the zone-boundary point k = (0, 0.5, 1): 94 mₑ in the ab plane and 36.4 along c, with a harmonic mean of 61. Their density-of-states mass, with all bands and valleys, is 45.2 mₑ. At the edge's own wavevector, the next band lies 0.12 eV higher. Among the states within 0.1 eV of the edge, that vertical distance falls to about 0.03 eV.", "HSE06 puts the conduction bottom at zone-boundary point k = (0, 0, 1.5), so the electrons' masses may differ from these."], "on_the_method": {"known_error": "We have no test on bands as narrow as its electrons', whose masses depend strongly on the functional, and whose real carriers often hop as small polarons, while in our tests the holes' masses of nine semiconductors were 13% off HSE06's."}}, "run_times": {"this_property": ["r²SCAN+rVV10 single point with band energies, 7 runs (4 atoms, 108 k-points): from 4 s (bands at 9 k-points) to 33 s (bands at 320 k-points) on 4 vCPUs, summing to 83 s.", "BoltzTraP2, band interpolation and Boltzmann transport (4 atoms, 10 bands, 271 irreducible k-points): 32 s on 4 vCPUs (AMD EPYC).", "Together these used 7.7 vCPU-minutes."]}}